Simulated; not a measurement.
{"fragment": "O3", "formula": "O3", "covered_by": "CH2CHCH2*, 2 in the cell, or 2.0 a nm²", "face": "Rh(111)", "about": "Part of a network of reactions for the thermal atomic layer deposition of Rh on itself. The slab was cut from the crystal at rev-vdW-DF2's lattice (a = 3.811 Å), and is 6.6 Å thick, with its lowest 50% of atoms held. In rev-vdW-DF2's tests of this slab with Cl, CO and an adatom, a finer k-mesh than the energies' moved an energy of adsorption by up to 0.01 eV (0.6%), a wider cell (where the site was the same) by 0.04 eV (2.1%), and more held layers by 0.06 eV (3.0%), where the percentages are of those energies' mean size. The clean slab has no moment in rev-vdW-DF2, but r²SCAN+rVV10 has a magnetic state that is 3 meV an atom lower, which isn't used.", "method": "Plane-wave PAW DFT in our DFT code. rev-vdW-DF2 made the structures and vibrations, from starts that learned potentials proposed, and r²SCAN+rVV10, optB88-vdW and RPBE are single points on those structures. optB88-vdW is close kin to rev-vdW-DF2, so their agreement shows little. RPBE has no dispersion, so it binds large fragments too weakly, to the slab and to each other. A star marks what is adsorbed. Energies are electronic, with no zero-point energy unless they say so. PET-MAD ran with D3 dispersion. The slab is Rh64, with its lowest 32 atoms held, in a cell of 1.01 nm² by 22.5 Å, with a dipole correction. Its k-mesh is 2×2 shifted for structures and 3×3 shifted for energies, which are extrapolated from a Gaussian smearing of 0.2 eV. Each energy had a search for lower electronic states. rev-vdW-DF2's also tested for a magnet, and the other methods have spin only where it found one. In a bond or a structure the slab's atoms are marked (s) and the layer's (l), and z is from the slab's highest atom under the layer alone. Atoms count as bonded within 1.22 times the sum of their covalent radii plus 0.1 Å, and hollows of different stacking aren't told apart. Wavenumbers are with the slab held still, so by the reduced mass the stretch of a bond to one of its atoms is too low, by up to about half where that atom is much the lighter. The layer is held still too, so the stretch of a heavy atom's bond to one of its light atoms can be several times too low. The layer's copies are spectators, and whatever the equation names is added to them. Every structure has that same count, which stay whole on the slab but are arranged anew, and its energy is taken against the layer alone, as its own search arranged it, which needn't be the lowest way. What is added can squeeze the spectators into the rest of a small cell, which can cost more than on a wide face at this coverage. Only a metal atom that is added, bare or in a complex, may bond to spectators, and not if one of its ligands is their like. Any other bond to one counts as another species, and so as another step. Whether such a layer would form, or last at a process's temperature, isn't tested here.", "the_layer_alone_in_rev-vdW-DF2": {"copies_by_their_bonds": {"C to 1 Rh (×3)": 2}}, "known_errors": ["Against 9 binding energies of H, O and small molecules on Ru, Rh and Ir, derived from measurements, the mean absolute error was 0.33 eV (29% of the mean size) in rev-vdW-DF2, 0.49 (43%) in r²SCAN+rVV10, 0.33 (29%) in optB88-vdW and 0.29 (25%) in RPBE. In rev-vdW-DF2, all of them were too strong. RPBE's error is mostly that of NH₃ and two alkanes, which it binds too weakly or not at all. In rev-vdW-DF2, 7 differences between them of over 0.2 eV (0.61 on average) were 25% off, and 100% had the right sign. So rev-vdW-DF2 missed our pass mark (0.2 eV and 25%, with differences under 50% off and 85% right in sign). Trends between faces are barely tested. No measured case had a halogen, a precursor or a large ligand, or was on Mo or a compound.", "That check is of clean faces. Among spectators only two values were checked, water's binding among O on Ru and CO's barrier to burning among O on Rh (with 0.44 of a layer, against the measured 0.5), and the mean absolute error was 0.18 eV (20% of the mean size) in rev-vdW-DF2, 0.33 (37%) in r²SCAN+rVV10, 0.18 (21%) in optB88-vdW and 0.27 (30%) in RPBE. These are too few for a pass.", "A lower arrangement may exist. A fragment that is no step's reactant has seldom had such a start.", "Of 161 random states and tops on covered faces, a search twice as long from another seed found one lower by over 0.1 eV for 29 (18%), by 1.12 eV at most, and only a higher one for 25. It found one for 1 of the 2 that had none.", "In 14 random cases with no spin in the narrower cells, VASP's r²SCAN+rVV10 gave the saddles' heights over their two ends within 0.008 eV of this program's on average (1.0% of their mean size), and 0.04 eV at worst."], "search": "The learned potential PET-MAD relaxed 56 starts, and then 32 changes to the lowest. The starts brought the free molecule down onto the layer or into a hole in it, or took its poses from the clean face, so a lower form may lie behind a barrier. Some were set aside, as it broke up (39 starts). Another learned potential relaxed the lowest again. DFT relaxed 5 of the proposed structures.", "reaction": "O3(g) → O3*", "its_energy_eV": {"covered": {"rev-vdW-DF2": -2.86, "r²SCAN+rVV10": -3.32, "optB88-vdW": -2.99, "RPBE": -1.81, "range": "1.51 eV, 55% of their mean size (0.46 eV without RPBE)", "signs": "agree"}}, "entrance": "PET-MAD pressed the molecule through the layer onto the slab and lifted it off in several ways, and DFT relaxed only the highest point of the lowest one or two, with the height of its centre held and springs that keep its bonds from stretching far, which can raise it. A point whose layer then moved by over 0.8 Å is passed over, so the easiest way in may be lower. It lay 3.5 Å from the slab, and at -0.62 eV against the free molecule in rev-vdW-DF2. So no clear barrier over the gas was seen, but the potential may hide one further in. The layer moved by up to 0.7 Å in that relaxation, so a point further in may lie higher.", "in_rev-vdW-DF2": {"bonded": "O to 1 Rh (×3)", "bonds_to_the_slab_Å": {"O1–Rh(s)": [1.99], "O2–Rh(s)": [2.18], "O3–Rh(s)": [1.99]}, "own_bonds_Å": {"O1–O2": 1.48, "O2–O3": 1.48}, "bader_charge_e": -0.94, "bader_charges_e": {"O1": -0.42, "O2": -0.11, "O3": -0.41}, "work_function_eV": {"the_layer_alone": 4.41, "with_it": 4.75}, "wavenumbers_cm-1": "315i 96 115 197 320 394 470 526 630", "to_the_nearest_spectators_Å": ["O1–H(l) 2.66", "O1–H(l) 3.24"], "structure_Å": "O1 0.00 0.00 1.78; O2 -0.18 -1.46 1.84; O3 1.16 -2.10 1.77; Rh(s) 0.39 0.45 -0.12; Rh(s) -0.92 -1.91 -0.16; Rh(s) 1.79 -1.95 -0.11; H(l) 0.88 2.43 2.39; H(l) -2.37 2.13 2.35"}, "notes": ["On the clean face it relaxed to O2* + O*."], "doubts": ["Some of these results are doubtful; see the notes after them."], "notes_on_the_results": {"doubts": ["O3* has an imaginary mode, of 315i cm⁻¹, so a lower structure may lie near.", "In rev-vdW-DF2 4 of 5 starts of O3* didn't stay as they were. The lowest of those became O2* + O*, 2.40 eV below the given state, which may be short-lived.", "On PET-MAD 39 of 56 starts of O3* broke up, so it may split where it reaches the slab, as most of those starts put it in a ready hole in the layer. Its state is only the lowest that stayed whole."]}, "run_times": ["a search for a fragment's layers with the learned potential PET-MAD (136 atoms): 3,012 s on 16 vCPUs (AMD EPYC).", "anneals by molecular dynamics, and relaxations with a learned potential, and not DFT (80 atoms): 85 s on one shared H100.", "relaxations with a learned potential, and not DFT, 2 runs (80 to 83 atoms): 2 to 3 s each on one shared H100.", "rev-vdW-DF2 relaxation of a slab in our DFT code, 11 runs (80 to 83 atoms): 67 to 440 s each on 16 vCPUs (AMD EPYC, Intel Xeon).", "rev-vdW-DF2 single point on a slab in our DFT code, with a search for lower electronic states, 7 runs (80 to 83 atoms): 34 to 1,005 s each on 16 vCPUs (AMD EPYC, Intel Xeon).", "a search for a fragment's poses with the learned potential PET-MAD (67 atoms): 278 s on 16 vCPUs (AMD EPYC).", "a search for a fragment's poses among spectators with the learned potential PET-MAD (83 atoms): 826 s on 16 vCPUs (Intel Xeon).", "r²SCAN+rVV10 single point on a slab in our DFT code, with a search for lower electronic states, 4 runs (80 to 83 atoms): 144 to 346 s each on 16 vCPUs (AMD EPYC, Intel Xeon).", "optB88-vdW single point on a slab in our DFT code, with a search for lower electronic states, 4 runs (80 to 83 atoms): 50 to 279 s each on 16 vCPUs (AMD EPYC, Intel Xeon).", "RPBE single point on a slab in our DFT code, with a search for lower electronic states, 4 runs (80 to 83 atoms): 31 to 165 s each on 16 vCPUs (AMD EPYC, Intel Xeon).", "rev-vdW-DF2 force constants of an adsorbate by finite differences in our DFT code (83 atoms): 1,016 s on 16 vCPUs (Intel Xeon).", "rev-vdW-DF2 relaxation with a molecule's height held in our DFT code, with the learned potential PET-MAD choosing the steps, 2 runs (83 atoms): 213 to 360 s each on 16 vCPUs (AMD EPYC, Intel Xeon)."]}